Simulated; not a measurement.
{"formula": "CaMg4In2", "space_group": "P4_2/mnm", "property": "Bader charges", "method": {"name": "r²SCAN, with Bader's analysis of the density", "program": "our DFT code", "known_error": "In our tests on over 100 crystals, our DFT code's and VASP's mean charges of an element differed by 0.01 e in the median, and by about 0.3 e at most, in perchlorates, where our DFT code's match a calculation with all the electrons."}, "notes": ["A Bader charge is not an oxidation state: in a salt it's usually smaller, and in an alloy it also counts how the atoms share the space.", "Our own script averages the atoms' charges, and gives any maximum of the density on a bond between two like atoms of a non-metal or metalloid to those atoms.", "Electrons between the atoms, as in an electride, count as an atom's unless the density has a maximum there."], "structure": {"cell": {"a": 8.598, "c": 4.764}, "sites": [["Ca", "2a", 0, 0, 0], ["Mg", "8i", 0.1508, 0.5995, 0], ["In", "4f", 0.2858, 0.2858, 0]], "relaxed_in": "r²SCAN", "starting_structure": "a calculated one from the Alexandria database"}, "values": {"mean_charges_e": {"Ca": 1.39, "Mg": 1.14, "In": -2.98}, "mean_basin_volumes_Å3": {"Ca": 17.1, "Mg": 11.3, "In": 56.8}}, "ground_state": {"method": "r²SCAN", "program": "our DFT code", "energy_above_hull_meV_per_atom": 22, "magnetic_order": "none"}, "run_times": {"this_property": ["Our DFT code, r²SCAN single point with Bader charges (14 atoms, 252 k-points): 34 s on 4 vCPUs (AMD EPYC)."]}}